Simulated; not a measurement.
{"formula": "Y5Rh2Au", "space_group": "I4/mcm", "property": "plasma frequency and Fermi velocity", "method": {"name": "r²SCAN", "program": "The DFT code and BoltzTraP2 26.3.1", "known_error": "In our tests on 28 metals, its plasma frequencies missed the measured ones by 13% in the median and were mostly too high, most of all in the magnets Fe and FeSn, at 1.7 and 2.6 times the measured."}, "notes": ["BoltzTraP2 interpolated the bands from 380 irreducible k-points. The sums over the Fermi surface are at 300 K, without spin–orbit coupling. The plasma frequency is Drude's, unscreened. All electrons are taken to have one mean free path λ, which isn't calculated. Correlations that make electrons heavier are left out.", "These are the figures of the magnetic order that is given, and can change much with that order."], "caution": "The crystal's structure or ground state is in some doubt; see the notes after the results.", "structure": {"cell": {"a": 7.582, "c": 13.55}, "sites": [["Y", "4c", 0, 0, 0], ["Y", "16l", 0.1653, 0.6653, 0.1393], ["Rh", "8h", 0.3648, 0.8648, 0], ["Au", "4a", 0, 0, 0.25]], "relaxed_in": "r²SCAN", "starting_structure": "a calculated one from the Alexandria database"}, "values": {"plasma_frequency_eV": 2.11, "rms_fermi_velocity_1e5_m_per_s": 2.68, "resistivity_times_mean_free_path_1e-16_ohm_m2": 31.5, "lowest_plasma_frequency_eV": 1.98, "highest_plasma_frequency_eV": 2.17, "resistivity_times_mean_free_path_along_best_axis_1e-16_ohm_m2": 30.2, "resistivity_times_mean_free_path_along_worst_axis_1e-16_ohm_m2": 34.4, "spin_polarisation_of_current_percent": -1}, "ground_state": {"method": "r²SCAN", "program": "dft", "energy_above_hull_meV_per_atom": 8, "magnetic_order": "ferromagnetic", "kind_of_order_is_decided_in_this_method": false}, "notes_on_the_results": {"notes": ["The plasma frequency is 2.17 eV in the ab plane and 1.98 along c, with a root mean square of 2.11.", "The resistivity times λ is 30.2 × 10⁻¹⁶ Ω m² in the ab plane and 34.4 along c, with a harmonic mean of 31.5.", "The mean plasma frequency is 1.49 eV for the majority spin and 1.50 eV for the minority spin, which add in squares. In these sums the two spins have 0.27 and 0.31 states per eV and atom, with root-mean-square velocities of 2.77 and 2.60 × 10⁵ m/s. With one relaxation time, the current's spin polarisation is 1%, in favour of the minority spin.", "The remaining notes are on the crystal's structure and ground state.", "The magnetic order is undecided, since the lowest states are too close to rank with confidence. DFT often gives a metal weak moments that the real one lacks, so this one's may not be real."]}, "run_times": {"this_property": ["r²SCAN single point with band energies, 7 runs (16 atoms, 245 k-points, spin-polarised): from 54 s (bands at 27 k-points) to 2.2 min (bands at 320 k-points) on 16 vCPUs (AMD EPYC), summing to 11 min.", "BoltzTraP2, band interpolation and Boltzmann transport, 4 runs (16 atoms, 18 bands): from 3 s (27 irreducible k-points) to 5 s (380 irreducible k-points) on 4 vCPUs (Intel Xeon), summing to 15 s.", "Together these used 3.0 vCPU-hours."]}}